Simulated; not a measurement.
{"series": "Quadrupole couplings: single H atoms in oxygen vacancies in amorphous In–Ga–Zn oxides with Ga:Zn = 2:1", "what_changes": "In's share of the cations, and the rate of cooling where the members' names differ in it", "about": "These values are gathered from the members' own records, and the series may have further members that aren't given here. A pair of members is compared in the methods that have both. The methods disagree on it if two put it in opposite orders, each by more than any stated margin, and it's otherwise too close to tell if one is within that margin. Signs are counted likewise. A percentage is null where the mean size is within the margin. Agreement between methods doesn't show that they're right.", "quantities": [{"quantity": "the mean over a film of the size of ²H's C_Q at an H on metal at charge +1, in MHz", "methods_and_checks": ["Plane-wave PAW DFT in VASP 6.6.1, with the potentials In_d, Ga_d_GW, Zn, O and H, at 450 eV, in a periodic amorphous cell of about 72 metal atoms, made self-consistent at the one k-point (¼, ¼, ¼). Each run begins with a rough one in PBEsol, which in a charged cell gives a BRMIX warning, as it starts from neutral atoms. Every run is a single point at a structure that r²SCAN relaxed in our DFT code, in a cell that a learned potential had quenched. A defect's structure is a minimum from a search about one site. It needn't be the lowest there, nor its charge the stable one. The cell has one defect for about 100 O, and a uniform background cancels any charge. Its O are matched to the perfect film's by the least movement, which also names any vacant site, and a distance from the defect is from the nearest of that site and its H. r²SCAN and LAK are meta-GGAs, and HSE06 is a screened hybrid. A quadrupole coupling, as NMR sees it, is C_Q = eQV_zz/h, where V_zz is the largest principal value in size of the electric field gradient at the nucleus, with the atoms at rest and no spin. η is that tensor's asymmetry, from 0 to 1, and near 1 the sign of C_Q means little. Q is 2.85783 for ²H, −25.58 for ¹⁷O, 772 for ¹¹⁵In, 107 for ⁷¹Ga and 122 for ⁶⁷Zn, in mb (Pyykkö, Mol. Phys. 116, 1328, 2018), the last good to 8%. The cores are frozen, so their polarisation is left out. The atoms described are any H, any hydroxyl's O, the nearest metal to any H on metal and, where electrons are trapped, the nearby metal or pair of metals whose spheres gain most s electrons in r²SCAN. Beside an H, those must also match the metals that hold the electrons in our DFT code. If that leaves no O or no metal, the most changed one is added, which is that within 4 Å whose 1s level the defect moves most, up or down. In, Ga and Zn count as bonded to O within 2.65, 2.35 and 2.5 Å, and to H within 2.45, 2.2 and 2.25, and H to O within 1.3. Against PySCF's r²SCAN with all electrons in 11 small molecules, the gradients at In, Ga and Zn were on average 10 to 12% too small with the usual potentials, and 2 to 4% with semicore ones, which free the next s and p shells. With either they were about 4% too small at O, and 3% too large at H. In four cells of amorphous InGaZnO₄, semicore potentials raised In's by 10%, Ga's by 9% and Zn's by 4%. No value here is corrected for that. In five defects' cells with the usual potentials, a cutoff of 600 eV or four k-points moved an element's in r²SCAN by under 1% on average. No larger cell was tried, and no second code has repeated a film. Against seven measured couplings of Zn, Ga and O in crystalline oxides and hydroxides, r²SCAN's median miss was 20%, which misses our bar of 15%, LAK's 20% and HSE06's 18%. r²SCAN's were 20 to 26% too small at three Ga, 43% at the one Zn, and up to 17% too large at three O. With semicore potentials, which we tried afterwards, its median miss was 18%. We found none at In or H, or in a film. Sites with no such form, which can be most of them, give no value. Two sites that lead to one form count once, and a quantity is over those that have it in all its methods. The methods share their atoms, so they can agree on a difference that is only the sample's scatter."], "members": [{"member": "In:Ga:Zn = 0:2:1, cooled at 10 K/ps", "note": "Over 25 values, with a standard error of about 0.002. In 5, the form leaves a lasting rearrangement of the film. In 1, the form lies over another that a wider search found at its site.", "r²SCAN": 0.072, "LAK": 0.075, "HSE06": 0.074}, {"member": "In:Ga:Zn = 1:2:1, cooled at 10 K/ps", "note": "Over 24 values, with a standard error of about 0.003. In 7, the form leaves a lasting rearrangement of the film. In 2, the form lies over another that a wider search found at its site.", "r²SCAN": 0.068, "LAK": 0.071, "HSE06": 0.07}, {"member": "In:Ga:Zn = 3:2:1, cooled at 10 K/ps", "note": "Over 25 values, with a standard error of about 0.004. In 5, the form leaves a lasting rearrangement of the film. In 2, the form lies over another that a wider search found at its site.", "r²SCAN": 0.055, "LAK": 0.057, "HSE06": 0.056}], "agreement": {"margin": 0.006, "all methods": {"on_each_member's_sign": {"agree": 3, "disagree": 0}, "on_each_pair's_order": {"agree": 2, "disagree": 0, "too_close_to_tell": 1}}, "LAK against r²SCAN": {"on_each_member's_sign": {"agree": 3, "disagree": 0}, "on_each_pair's_order": {"agree": 2, "disagree": 0, "too_close_to_tell": 1}, "mean_difference": 0.00267, "mean_absolute_difference_as_percent_of_the_mean_size": 4.1, "mean_absolute_difference_in_changes_between_members_as_percent_of_their_mean_size": 5.9}, "HSE06 against r²SCAN": {"on_each_member's_sign": {"agree": 3, "disagree": 0}, "on_each_pair's_order": {"agree": 2, "disagree": 0, "too_close_to_tell": 1}, "mean_difference": 0.00167, "mean_absolute_difference_as_percent_of_the_mean_size": 2.6, "mean_absolute_difference_in_changes_between_members_as_percent_of_their_mean_size": 5.9}}}, {"quantity": "the mean over a film of the size of ²H's C_Q at an H on metal at charge −1 (with two electrons trapped on metals), in MHz", "methods_and_checks": ["Plane-wave PAW DFT in VASP 6.6.1, with the potentials In_d, Ga_d_GW, Zn, O and H, at 450 eV, in a periodic amorphous cell of about 72 metal atoms, made self-consistent at the one k-point (¼, ¼, ¼). Each run begins with a rough one in PBEsol, which in a charged cell gives a BRMIX warning, as it starts from neutral atoms. Every run is a single point at a structure that r²SCAN relaxed in our DFT code, in a cell that a learned potential had quenched. A defect's structure is a minimum from a search about one site. It needn't be the lowest there, nor its charge the stable one. The cell has one defect for about 100 O, and a uniform background cancels any charge. Its O are matched to the perfect film's by the least movement, which also names any vacant site, and a distance from the defect is from the nearest of that site and its H. r²SCAN and LAK are meta-GGAs, and HSE06 is a screened hybrid. A quadrupole coupling, as NMR sees it, is C_Q = eQV_zz/h, where V_zz is the largest principal value in size of the electric field gradient at the nucleus, with the atoms at rest and no spin. η is that tensor's asymmetry, from 0 to 1, and near 1 the sign of C_Q means little. Q is 2.85783 for ²H, −25.58 for ¹⁷O, 772 for ¹¹⁵In, 107 for ⁷¹Ga and 122 for ⁶⁷Zn, in mb (Pyykkö, Mol. Phys. 116, 1328, 2018), the last good to 8%. The cores are frozen, so their polarisation is left out. The atoms described are any H, any hydroxyl's O, the nearest metal to any H on metal and, where electrons are trapped, the nearby metal or pair of metals whose spheres gain most s electrons in r²SCAN. Beside an H, those must also match the metals that hold the electrons in our DFT code. If that leaves no O or no metal, the most changed one is added, which is that within 4 Å whose 1s level the defect moves most, up or down. In, Ga and Zn count as bonded to O within 2.65, 2.35 and 2.5 Å, and to H within 2.45, 2.2 and 2.25, and H to O within 1.3. Against PySCF's r²SCAN with all electrons in 11 small molecules, the gradients at In, Ga and Zn were on average 10 to 12% too small with the usual potentials, and 2 to 4% with semicore ones, which free the next s and p shells. With either they were about 4% too small at O, and 3% too large at H. In four cells of amorphous InGaZnO₄, semicore potentials raised In's by 10%, Ga's by 9% and Zn's by 4%. No value here is corrected for that. In five defects' cells with the usual potentials, a cutoff of 600 eV or four k-points moved an element's in r²SCAN by under 1% on average. No larger cell was tried, and no second code has repeated a film. Against seven measured couplings of Zn, Ga and O in crystalline oxides and hydroxides, r²SCAN's median miss was 20%, which misses our bar of 15%, LAK's 20% and HSE06's 18%. r²SCAN's were 20 to 26% too small at three Ga, 43% at the one Zn, and up to 17% too large at three O. With semicore potentials, which we tried afterwards, its median miss was 18%. We found none at In or H, or in a film. Sites with no such form, which can be most of them, give no value. Two sites that lead to one form count once, and a quantity is over those that have it in all its methods. The methods share their atoms, so they can agree on a difference that is only the sample's scatter."], "members": [{"member": "In:Ga:Zn = 0:2:1, cooled at 10 K/ps", "note": "Over 26 values, with a standard error of about 0.003. In 26, the form is of a sort that in HSE06 is almost never as stable as charge +1, except in Ga-rich films with no In. In 9, the form lies over another that a wider search found at its site. In 5, the form leaves a lasting rearrangement of the film. In 1, the form is shallow in r²SCAN, and may ionise in a larger cell.", "r²SCAN": 0.071, "LAK": 0.074, "HSE06": 0.073}, {"member": "In:Ga:Zn = 1:2:1, cooled at 10 K/ps", "note": "Over 28 values, with a standard error of about 0.003. In 28, the form is of a sort that in HSE06 is almost never as stable as charge +1, except in Ga-rich films with no In. In 7, the form leaves a lasting rearrangement of the film. In 13, the form lies over another that a wider search found at its site. In 9, the form is shallow in r²SCAN, and may ionise in a larger cell. In 1, the form relaxes to another structure in HSE06.", "r²SCAN": 0.069, "LAK": 0.071, "HSE06": 0.07}, {"member": "In:Ga:Zn = 3:2:1, cooled at 10 K/ps", "note": "Over 32 values, with a standard error of about 0.003. In 22, the form is shallow in r²SCAN, and may ionise in a larger cell. In 14, the form lies over another that a wider search found at its site. In 32, the form is of a sort that in HSE06 is almost never as stable as charge +1, except in Ga-rich films with no In. In 9, the form leaves a lasting rearrangement of the film.", "r²SCAN": 0.064, "LAK": 0.066, "HSE06": 0.066}], "agreement": {"margin": 0.005, "all methods": {"on_each_member's_sign": {"agree": 3, "disagree": 0}, "on_each_pair's_order": {"agree": 1, "disagree": 0, "too_close_to_tell": 2}}, "LAK against r²SCAN": {"on_each_member's_sign": {"agree": 3, "disagree": 0}, "on_each_pair's_order": {"agree": 1, "disagree": 0, "too_close_to_tell": 2}, "mean_difference": 0.00233, "mean_absolute_difference_as_percent_of_the_mean_size": 3.4, "mean_absolute_difference_in_changes_between_members_as_percent_of_their_mean_size": null}, "HSE06 against r²SCAN": {"on_each_member's_sign": {"agree": 3, "disagree": 0}, "on_each_pair's_order": {"agree": 1, "disagree": 0, "too_close_to_tell": 2}, "mean_difference": 0.00167, "mean_absolute_difference_as_percent_of_the_mean_size": 2.5, "mean_absolute_difference_in_changes_between_members_as_percent_of_their_mean_size": null}}}, {"quantity": "the mean over a film of the size of ¹⁷O's C_Q at the most changed O within 4 Å at charge +1, in MHz", "methods_and_checks": ["Plane-wave PAW DFT in VASP 6.6.1, with the potentials In_d, Ga_d_GW, Zn, O and H, at 450 eV, in a periodic amorphous cell of about 72 metal atoms, made self-consistent at the one k-point (¼, ¼, ¼). Each run begins with a rough one in PBEsol, which in a charged cell gives a BRMIX warning, as it starts from neutral atoms. Every run is a single point at a structure that r²SCAN relaxed in our DFT code, in a cell that a learned potential had quenched. A defect's structure is a minimum from a search about one site. It needn't be the lowest there, nor its charge the stable one. The cell has one defect for about 100 O, and a uniform background cancels any charge. Its O are matched to the perfect film's by the least movement, which also names any vacant site, and a distance from the defect is from the nearest of that site and its H. r²SCAN and LAK are meta-GGAs, and HSE06 is a screened hybrid. A quadrupole coupling, as NMR sees it, is C_Q = eQV_zz/h, where V_zz is the largest principal value in size of the electric field gradient at the nucleus, with the atoms at rest and no spin. η is that tensor's asymmetry, from 0 to 1, and near 1 the sign of C_Q means little. Q is 2.85783 for ²H, −25.58 for ¹⁷O, 772 for ¹¹⁵In, 107 for ⁷¹Ga and 122 for ⁶⁷Zn, in mb (Pyykkö, Mol. Phys. 116, 1328, 2018), the last good to 8%. The cores are frozen, so their polarisation is left out. The atoms described are any H, any hydroxyl's O, the nearest metal to any H on metal and, where electrons are trapped, the nearby metal or pair of metals whose spheres gain most s electrons in r²SCAN. Beside an H, those must also match the metals that hold the electrons in our DFT code. If that leaves no O or no metal, the most changed one is added, which is that within 4 Å whose 1s level the defect moves most, up or down. In, Ga and Zn count as bonded to O within 2.65, 2.35 and 2.5 Å, and to H within 2.45, 2.2 and 2.25, and H to O within 1.3. Against PySCF's r²SCAN with all electrons in 11 small molecules, the gradients at In, Ga and Zn were on average 10 to 12% too small with the usual potentials, and 2 to 4% with semicore ones, which free the next s and p shells. With either they were about 4% too small at O, and 3% too large at H. In four cells of amorphous InGaZnO₄, semicore potentials raised In's by 10%, Ga's by 9% and Zn's by 4%. No value here is corrected for that. In five defects' cells with the usual potentials, a cutoff of 600 eV or four k-points moved an element's in r²SCAN by under 1% on average. No larger cell was tried, and no second code has repeated a film. Against seven measured couplings of Zn, Ga and O in crystalline oxides and hydroxides, r²SCAN's median miss was 20%, which misses our bar of 15%, LAK's 20% and HSE06's 18%. r²SCAN's were 20 to 26% too small at three Ga, 43% at the one Zn, and up to 17% too large at three O. With semicore potentials, which we tried afterwards, its median miss was 18%. We found none at In or H, or in a film. Sites with no such form, which can be most of them, give no value. Two sites that lead to one form count once, and a quantity is over those that have it in all its methods. The methods share their atoms, so they can agree on a difference that is only the sample's scatter."], "members": [{"member": "In:Ga:Zn = 0:2:1, cooled at 10 K/ps", "note": "Over 25 values, with a standard error of about 0.22. In 5, the form leaves a lasting rearrangement of the film. In 1, the form lies over another that a wider search found at its site.", "r²SCAN": 4.97, "LAK": 4.66, "HSE06": 5.14}, {"member": "In:Ga:Zn = 1:2:1, cooled at 10 K/ps", "note": "Over 24 values, with a standard error of about 0.33. In 7, the form leaves a lasting rearrangement of the film. In 2, the form lies over another that a wider search found at its site.", "r²SCAN": 4.55, "LAK": 4.3, "HSE06": 4.7}, {"member": "In:Ga:Zn = 3:2:1, cooled at 10 K/ps", "note": "Over 25 values, with a standard error of about 0.28. In 5, the form leaves a lasting rearrangement of the film. In 2, the form lies over another that a wider search found at its site.", "r²SCAN": 3.5, "LAK": 3.3, "HSE06": 3.63}], "agreement": {"margin": 0.46, "all methods": {"on_each_member's_sign": {"agree": 3, "disagree": 0}, "on_each_pair's_order": {"agree": 2, "disagree": 0, "too_close_to_tell": 1}}, "LAK against r²SCAN": {"on_each_member's_sign": {"agree": 3, "disagree": 0}, "on_each_pair's_order": {"agree": 2, "disagree": 0, "too_close_to_tell": 1}, "mean_difference": -0.253, "mean_absolute_difference_as_percent_of_the_mean_size": 5.8, "mean_absolute_difference_in_changes_between_members_as_percent_of_their_mean_size": 7.5}, "HSE06 against r²SCAN": {"on_each_member's_sign": {"agree": 3, "disagree": 0}, "on_each_pair's_order": {"agree": 2, "disagree": 0, "too_close_to_tell": 1}, "mean_difference": 0.15, "mean_absolute_difference_as_percent_of_the_mean_size": 3.5, "mean_absolute_difference_in_changes_between_members_as_percent_of_their_mean_size": 2.7}}}, {"quantity": "the mean over a film of the size of ¹⁷O's C_Q at the most changed O within 4 Å at charge −1 (with two electrons trapped on metals), in MHz", "methods_and_checks": ["Plane-wave PAW DFT in VASP 6.6.1, with the potentials In_d, Ga_d_GW, Zn, O and H, at 450 eV, in a periodic amorphous cell of about 72 metal atoms, made self-consistent at the one k-point (¼, ¼, ¼). Each run begins with a rough one in PBEsol, which in a charged cell gives a BRMIX warning, as it starts from neutral atoms. Every run is a single point at a structure that r²SCAN relaxed in our DFT code, in a cell that a learned potential had quenched. A defect's structure is a minimum from a search about one site. It needn't be the lowest there, nor its charge the stable one. The cell has one defect for about 100 O, and a uniform background cancels any charge. Its O are matched to the perfect film's by the least movement, which also names any vacant site, and a distance from the defect is from the nearest of that site and its H. r²SCAN and LAK are meta-GGAs, and HSE06 is a screened hybrid. A quadrupole coupling, as NMR sees it, is C_Q = eQV_zz/h, where V_zz is the largest principal value in size of the electric field gradient at the nucleus, with the atoms at rest and no spin. η is that tensor's asymmetry, from 0 to 1, and near 1 the sign of C_Q means little. Q is 2.85783 for ²H, −25.58 for ¹⁷O, 772 for ¹¹⁵In, 107 for ⁷¹Ga and 122 for ⁶⁷Zn, in mb (Pyykkö, Mol. Phys. 116, 1328, 2018), the last good to 8%. The cores are frozen, so their polarisation is left out. The atoms described are any H, any hydroxyl's O, the nearest metal to any H on metal and, where electrons are trapped, the nearby metal or pair of metals whose spheres gain most s electrons in r²SCAN. Beside an H, those must also match the metals that hold the electrons in our DFT code. If that leaves no O or no metal, the most changed one is added, which is that within 4 Å whose 1s level the defect moves most, up or down. In, Ga and Zn count as bonded to O within 2.65, 2.35 and 2.5 Å, and to H within 2.45, 2.2 and 2.25, and H to O within 1.3. Against PySCF's r²SCAN with all electrons in 11 small molecules, the gradients at In, Ga and Zn were on average 10 to 12% too small with the usual potentials, and 2 to 4% with semicore ones, which free the next s and p shells. With either they were about 4% too small at O, and 3% too large at H. In four cells of amorphous InGaZnO₄, semicore potentials raised In's by 10%, Ga's by 9% and Zn's by 4%. No value here is corrected for that. In five defects' cells with the usual potentials, a cutoff of 600 eV or four k-points moved an element's in r²SCAN by under 1% on average. No larger cell was tried, and no second code has repeated a film. Against seven measured couplings of Zn, Ga and O in crystalline oxides and hydroxides, r²SCAN's median miss was 20%, which misses our bar of 15%, LAK's 20% and HSE06's 18%. r²SCAN's were 20 to 26% too small at three Ga, 43% at the one Zn, and up to 17% too large at three O. With semicore potentials, which we tried afterwards, its median miss was 18%. We found none at In or H, or in a film. Sites with no such form, which can be most of them, give no value. Two sites that lead to one form count once, and a quantity is over those that have it in all its methods. The methods share their atoms, so they can agree on a difference that is only the sample's scatter."], "members": [{"member": "In:Ga:Zn = 0:2:1, cooled at 10 K/ps", "note": "Over 26 values, with a standard error of about 0.19. In 26, the form is of a sort that in HSE06 is almost never as stable as charge +1, except in Ga-rich films with no In. In 9, the form lies over another that a wider search found at its site. In 5, the form leaves a lasting rearrangement of the film. In 1, the form is shallow in r²SCAN, and may ionise in a larger cell.", "r²SCAN": 4.85, "LAK": 4.56, "HSE06": 5.01}, {"member": "In:Ga:Zn = 1:2:1, cooled at 10 K/ps", "note": "Over 28 values, with a standard error of about 0.22. In 28, the form is of a sort that in HSE06 is almost never as stable as charge +1, except in Ga-rich films with no In. In 7, the form leaves a lasting rearrangement of the film. In 13, the form lies over another that a wider search found at its site. In 9, the form is shallow in r²SCAN, and may ionise in a larger cell. In 1, the form relaxes to another structure in HSE06.", "r²SCAN": 4.27, "LAK": 4.03, "HSE06": 4.42}, {"member": "In:Ga:Zn = 3:2:1, cooled at 10 K/ps", "note": "Over 32 values, with a standard error of about 0.23. In 22, the form is shallow in r²SCAN, and may ionise in a larger cell. In 14, the form lies over another that a wider search found at its site. In 32, the form is of a sort that in HSE06 is almost never as stable as charge +1, except in Ga-rich films with no In. In 9, the form leaves a lasting rearrangement of the film.", "r²SCAN": 3.89, "LAK": 3.66, "HSE06": 4.11}], "agreement": {"margin": 0.33, "all methods": {"on_each_member's_sign": {"agree": 3, "disagree": 0}, "on_each_pair's_order": {"agree": 2, "disagree": 0, "too_close_to_tell": 1}}, "LAK against r²SCAN": {"on_each_member's_sign": {"agree": 3, "disagree": 0}, "on_each_pair's_order": {"agree": 3, "disagree": 0}, "mean_difference": -0.253, "mean_absolute_difference_as_percent_of_the_mean_size": 5.8, "mean_absolute_difference_in_changes_between_members_as_percent_of_their_mean_size": 6.3}, "HSE06 against r²SCAN": {"on_each_member's_sign": {"agree": 3, "disagree": 0}, "on_each_pair's_order": {"agree": 2, "disagree": 0, "too_close_to_tell": 1}, "mean_difference": 0.177, "mean_absolute_difference_as_percent_of_the_mean_size": 4.1, "mean_absolute_difference_in_changes_between_members_as_percent_of_their_mean_size": 7.3}}}, {"quantity": "the mean over a film of the size of ⁶⁷Zn's C_Q at a metal with a share of the trapped electrons at charge −1 (with two electrons trapped on metals), in MHz", "methods_and_checks": ["Plane-wave PAW DFT in VASP 6.6.1, with the potentials In_d, Ga_d_GW, Zn, O and H, at 450 eV, in a periodic amorphous cell of about 72 metal atoms, made self-consistent at the one k-point (¼, ¼, ¼). Each run begins with a rough one in PBEsol, which in a charged cell gives a BRMIX warning, as it starts from neutral atoms. Every run is a single point at a structure that r²SCAN relaxed in our DFT code, in a cell that a learned potential had quenched. A defect's structure is a minimum from a search about one site. It needn't be the lowest there, nor its charge the stable one. The cell has one defect for about 100 O, and a uniform background cancels any charge. Its O are matched to the perfect film's by the least movement, which also names any vacant site, and a distance from the defect is from the nearest of that site and its H. r²SCAN and LAK are meta-GGAs, and HSE06 is a screened hybrid. A quadrupole coupling, as NMR sees it, is C_Q = eQV_zz/h, where V_zz is the largest principal value in size of the electric field gradient at the nucleus, with the atoms at rest and no spin. η is that tensor's asymmetry, from 0 to 1, and near 1 the sign of C_Q means little. Q is 2.85783 for ²H, −25.58 for ¹⁷O, 772 for ¹¹⁵In, 107 for ⁷¹Ga and 122 for ⁶⁷Zn, in mb (Pyykkö, Mol. Phys. 116, 1328, 2018), the last good to 8%. The cores are frozen, so their polarisation is left out. The atoms described are any H, any hydroxyl's O, the nearest metal to any H on metal and, where electrons are trapped, the nearby metal or pair of metals whose spheres gain most s electrons in r²SCAN. Beside an H, those must also match the metals that hold the electrons in our DFT code. If that leaves no O or no metal, the most changed one is added, which is that within 4 Å whose 1s level the defect moves most, up or down. In, Ga and Zn count as bonded to O within 2.65, 2.35 and 2.5 Å, and to H within 2.45, 2.2 and 2.25, and H to O within 1.3. Against PySCF's r²SCAN with all electrons in 11 small molecules, the gradients at In, Ga and Zn were on average 10 to 12% too small with the usual potentials, and 2 to 4% with semicore ones, which free the next s and p shells. With either they were about 4% too small at O, and 3% too large at H. In four cells of amorphous InGaZnO₄, semicore potentials raised In's by 10%, Ga's by 9% and Zn's by 4%. No value here is corrected for that. In five defects' cells with the usual potentials, a cutoff of 600 eV or four k-points moved an element's in r²SCAN by under 1% on average. No larger cell was tried, and no second code has repeated a film. Against seven measured couplings of Zn, Ga and O in crystalline oxides and hydroxides, r²SCAN's median miss was 20%, which misses our bar of 15%, LAK's 20% and HSE06's 18%. r²SCAN's were 20 to 26% too small at three Ga, 43% at the one Zn, and up to 17% too large at three O. With semicore potentials, which we tried afterwards, its median miss was 18%. We found none at In or H, or in a film. Sites with no such form, which can be most of them, give no value. Two sites that lead to one form count once, and a quantity is over those that have it in all its methods. The methods share their atoms, so they can agree on a difference that is only the sample's scatter."], "members": [{"member": "In:Ga:Zn = 0:2:1, cooled at 10 K/ps", "note": "Over 11 values, with a standard error of about 3.2. In 5, the form lies over another that a wider search found at its site. In 11, the form is of a sort that in HSE06 is almost never as stable as charge +1, except in Ga-rich films with no In. In 3, the form leaves a lasting rearrangement of the film. In 1, the form is shallow in r²SCAN, and may ionise in a larger cell.", "r²SCAN": 24.8, "LAK": 25.3, "HSE06": 25.8}, {"member": "In:Ga:Zn = 1:2:1, cooled at 10 K/ps", "note": "Over 7 values, with a standard error of about 2.1. In 7, the form is of a sort that in HSE06 is almost never as stable as charge +1, except in Ga-rich films with no In. In 3, the form is shallow in r²SCAN, and may ionise in a larger cell. In 3, the form lies over another that a wider search found at its site.", "r²SCAN": 20.6, "LAK": 21.3, "HSE06": 21.3}], "agreement": {"margin": 4.5, "all methods": {"on_each_member's_sign": {"agree": 2, "disagree": 0}, "on_each_pair's_order": {"agree": 0, "disagree": 0, "too_close_to_tell": 1}}, "LAK against r²SCAN": {"on_each_member's_sign": {"agree": 2, "disagree": 0}, "on_each_pair's_order": {"agree": 0, "disagree": 0, "too_close_to_tell": 1}, "mean_difference": 0.6, "mean_absolute_difference_as_percent_of_the_mean_size": 2.6, "mean_absolute_difference_in_changes_between_members_as_percent_of_their_mean_size": null}, "HSE06 against r²SCAN": {"on_each_member's_sign": {"agree": 2, "disagree": 0}, "on_each_pair's_order": {"agree": 0, "disagree": 0, "too_close_to_tell": 1}, "mean_difference": 0.85, "mean_absolute_difference_as_percent_of_the_mean_size": 3.7, "mean_absolute_difference_in_changes_between_members_as_percent_of_their_mean_size": null}}}, {"quantity": "the mean over a film of the size of ⁷¹Ga's C_Q at a metal with a share of the trapped electrons at charge −1 (with two electrons trapped on metals), in MHz", "methods_and_checks": ["Plane-wave PAW DFT in VASP 6.6.1, with the potentials In_d, Ga_d_GW, Zn, O and H, at 450 eV, in a periodic amorphous cell of about 72 metal atoms, made self-consistent at the one k-point (¼, ¼, ¼). Each run begins with a rough one in PBEsol, which in a charged cell gives a BRMIX warning, as it starts from neutral atoms. Every run is a single point at a structure that r²SCAN relaxed in our DFT code, in a cell that a learned potential had quenched. A defect's structure is a minimum from a search about one site. It needn't be the lowest there, nor its charge the stable one. The cell has one defect for about 100 O, and a uniform background cancels any charge. Its O are matched to the perfect film's by the least movement, which also names any vacant site, and a distance from the defect is from the nearest of that site and its H. r²SCAN and LAK are meta-GGAs, and HSE06 is a screened hybrid. A quadrupole coupling, as NMR sees it, is C_Q = eQV_zz/h, where V_zz is the largest principal value in size of the electric field gradient at the nucleus, with the atoms at rest and no spin. η is that tensor's asymmetry, from 0 to 1, and near 1 the sign of C_Q means little. Q is 2.85783 for ²H, −25.58 for ¹⁷O, 772 for ¹¹⁵In, 107 for ⁷¹Ga and 122 for ⁶⁷Zn, in mb (Pyykkö, Mol. Phys. 116, 1328, 2018), the last good to 8%. The cores are frozen, so their polarisation is left out. The atoms described are any H, any hydroxyl's O, the nearest metal to any H on metal and, where electrons are trapped, the nearby metal or pair of metals whose spheres gain most s electrons in r²SCAN. Beside an H, those must also match the metals that hold the electrons in our DFT code. If that leaves no O or no metal, the most changed one is added, which is that within 4 Å whose 1s level the defect moves most, up or down. In, Ga and Zn count as bonded to O within 2.65, 2.35 and 2.5 Å, and to H within 2.45, 2.2 and 2.25, and H to O within 1.3. Against PySCF's r²SCAN with all electrons in 11 small molecules, the gradients at In, Ga and Zn were on average 10 to 12% too small with the usual potentials, and 2 to 4% with semicore ones, which free the next s and p shells. With either they were about 4% too small at O, and 3% too large at H. In four cells of amorphous InGaZnO₄, semicore potentials raised In's by 10%, Ga's by 9% and Zn's by 4%. No value here is corrected for that. In five defects' cells with the usual potentials, a cutoff of 600 eV or four k-points moved an element's in r²SCAN by under 1% on average. No larger cell was tried, and no second code has repeated a film. Against seven measured couplings of Zn, Ga and O in crystalline oxides and hydroxides, r²SCAN's median miss was 20%, which misses our bar of 15%, LAK's 20% and HSE06's 18%. r²SCAN's were 20 to 26% too small at three Ga, 43% at the one Zn, and up to 17% too large at three O. With semicore potentials, which we tried afterwards, its median miss was 18%. We found none at In or H, or in a film. Sites with no such form, which can be most of them, give no value. Two sites that lead to one form count once, and a quantity is over those that have it in all its methods. The methods share their atoms, so they can agree on a difference that is only the sample's scatter."], "members": [{"member": "In:Ga:Zn = 0:2:1, cooled at 10 K/ps", "note": "Over 40 values, with a standard error of about 1.1. In 40, the form is of a sort that in HSE06 is almost never as stable as charge +1, except in Ga-rich films with no In. In 13, the form lies over another that a wider search found at its site. In 7, the form leaves a lasting rearrangement of the film. In 1, the form is shallow in r²SCAN, and may ionise in a larger cell.", "r²SCAN": 24.7, "LAK": 25.9, "HSE06": 25.8}, {"member": "In:Ga:Zn = 1:2:1, cooled at 10 K/ps", "note": "Over 21 values, with a standard error of about 1.8. In 21, the form is of a sort that in HSE06 is almost never as stable as charge +1, except in Ga-rich films with no In. In 9, the form lies over another that a wider search found at its site. In 5, the form is shallow in r²SCAN, and may ionise in a larger cell. In 1, the form relaxes to another structure in HSE06. In 4, the form leaves a lasting rearrangement of the film.", "r²SCAN": 21.4, "LAK": 22.6, "HSE06": 22.3}, {"member": "In:Ga:Zn = 3:2:1, cooled at 10 K/ps", "note": "Over 18 values, with a standard error of about 2.8. In 10, the form is shallow in r²SCAN, and may ionise in a larger cell. In 6, the form lies over another that a wider search found at its site. In 18, the form is of a sort that in HSE06 is almost never as stable as charge +1, except in Ga-rich films with no In. In 7, the form leaves a lasting rearrangement of the film.", "r²SCAN": 23.2, "LAK": 24.2, "HSE06": 24.1}], "agreement": {"margin": 3.9, "all methods": {"on_each_member's_sign": {"agree": 3, "disagree": 0}, "on_each_pair's_order": {"agree": 0, "disagree": 0, "too_close_to_tell": 3}}, "LAK against r²SCAN": {"on_each_member's_sign": {"agree": 3, "disagree": 0}, "on_each_pair's_order": {"agree": 0, "disagree": 0, "too_close_to_tell": 3}, "mean_difference": 1.13, "mean_absolute_difference_as_percent_of_the_mean_size": 4.9, "mean_absolute_difference_in_changes_between_members_as_percent_of_their_mean_size": null}, "HSE06 against r²SCAN": {"on_each_member's_sign": {"agree": 3, "disagree": 0}, "on_each_pair's_order": {"agree": 0, "disagree": 0, "too_close_to_tell": 3}, "mean_difference": 0.967, "mean_absolute_difference_as_percent_of_the_mean_size": 4.2, "mean_absolute_difference_in_changes_between_members_as_percent_of_their_mean_size": null}}}, {"quantity": "the mean over a film of the size of ⁷¹Ga's C_Q at the nearest metal to an H on metal at charge +1, in MHz", "methods_and_checks": ["Plane-wave PAW DFT in VASP 6.6.1, with the potentials In_d, Ga_d_GW, Zn, O and H, at 450 eV, in a periodic amorphous cell of about 72 metal atoms, made self-consistent at the one k-point (¼, ¼, ¼). Each run begins with a rough one in PBEsol, which in a charged cell gives a BRMIX warning, as it starts from neutral atoms. Every run is a single point at a structure that r²SCAN relaxed in our DFT code, in a cell that a learned potential had quenched. A defect's structure is a minimum from a search about one site. It needn't be the lowest there, nor its charge the stable one. The cell has one defect for about 100 O, and a uniform background cancels any charge. Its O are matched to the perfect film's by the least movement, which also names any vacant site, and a distance from the defect is from the nearest of that site and its H. r²SCAN and LAK are meta-GGAs, and HSE06 is a screened hybrid. A quadrupole coupling, as NMR sees it, is C_Q = eQV_zz/h, where V_zz is the largest principal value in size of the electric field gradient at the nucleus, with the atoms at rest and no spin. η is that tensor's asymmetry, from 0 to 1, and near 1 the sign of C_Q means little. Q is 2.85783 for ²H, −25.58 for ¹⁷O, 772 for ¹¹⁵In, 107 for ⁷¹Ga and 122 for ⁶⁷Zn, in mb (Pyykkö, Mol. Phys. 116, 1328, 2018), the last good to 8%. The cores are frozen, so their polarisation is left out. The atoms described are any H, any hydroxyl's O, the nearest metal to any H on metal and, where electrons are trapped, the nearby metal or pair of metals whose spheres gain most s electrons in r²SCAN. Beside an H, those must also match the metals that hold the electrons in our DFT code. If that leaves no O or no metal, the most changed one is added, which is that within 4 Å whose 1s level the defect moves most, up or down. In, Ga and Zn count as bonded to O within 2.65, 2.35 and 2.5 Å, and to H within 2.45, 2.2 and 2.25, and H to O within 1.3. Against PySCF's r²SCAN with all electrons in 11 small molecules, the gradients at In, Ga and Zn were on average 10 to 12% too small with the usual potentials, and 2 to 4% with semicore ones, which free the next s and p shells. With either they were about 4% too small at O, and 3% too large at H. In four cells of amorphous InGaZnO₄, semicore potentials raised In's by 10%, Ga's by 9% and Zn's by 4%. No value here is corrected for that. In five defects' cells with the usual potentials, a cutoff of 600 eV or four k-points moved an element's in r²SCAN by under 1% on average. No larger cell was tried, and no second code has repeated a film. Against seven measured couplings of Zn, Ga and O in crystalline oxides and hydroxides, r²SCAN's median miss was 20%, which misses our bar of 15%, LAK's 20% and HSE06's 18%. r²SCAN's were 20 to 26% too small at three Ga, 43% at the one Zn, and up to 17% too large at three O. With semicore potentials, which we tried afterwards, its median miss was 18%. We found none at In or H, or in a film. Sites with no such form, which can be most of them, give no value. Two sites that lead to one form count once, and a quantity is over those that have it in all its methods. The methods share their atoms, so they can agree on a difference that is only the sample's scatter."], "members": [{"member": "In:Ga:Zn = 0:2:1, cooled at 10 K/ps", "note": "Over 23 values, with a standard error of about 1.3. In 5, the form leaves a lasting rearrangement of the film. In 1, the form lies over another that a wider search found at its site.", "r²SCAN": 18.6, "LAK": 18.6, "HSE06": 19.2}, {"member": "In:Ga:Zn = 1:2:1, cooled at 10 K/ps", "note": "Over 18 values, with a standard error of about 2.0. In 4, the form leaves a lasting rearrangement of the film.", "r²SCAN": 20.8, "LAK": 20.8, "HSE06": 21.5}, {"member": "In:Ga:Zn = 3:2:1, cooled at 10 K/ps", "note": "Over 13 values, with a standard error of about 1.8. In 3, the form leaves a lasting rearrangement of the film. In 2, the form lies over another that a wider search found at its site.", "r²SCAN": 17.3, "LAK": 17.3, "HSE06": 17.9}], "agreement": {"margin": 2.8, "all methods": {"on_each_member's_sign": {"agree": 3, "disagree": 0}, "on_each_pair's_order": {"agree": 1, "disagree": 0, "too_close_to_tell": 2}}, "LAK against r²SCAN": {"on_each_member's_sign": {"agree": 3, "disagree": 0}, "on_each_pair's_order": {"agree": 1, "disagree": 0, "too_close_to_tell": 2}, "mean_difference": 0.0, "mean_absolute_difference_as_percent_of_the_mean_size": 0.0, "mean_absolute_difference_in_changes_between_members_as_percent_of_their_mean_size": null}, "HSE06 against r²SCAN": {"on_each_member's_sign": {"agree": 3, "disagree": 0}, "on_each_pair's_order": {"agree": 1, "disagree": 0, "too_close_to_tell": 2}, "mean_difference": 0.633, "mean_absolute_difference_as_percent_of_the_mean_size": 3.4, "mean_absolute_difference_in_changes_between_members_as_percent_of_their_mean_size": null}}}, {"quantity": "the mean over a film of the size of ⁷¹Ga's C_Q at the nearest metal to an H on metal at charge −1 (with two electrons trapped on metals), in MHz", "methods_and_checks": ["Plane-wave PAW DFT in VASP 6.6.1, with the potentials In_d, Ga_d_GW, Zn, O and H, at 450 eV, in a periodic amorphous cell of about 72 metal atoms, made self-consistent at the one k-point (¼, ¼, ¼). Each run begins with a rough one in PBEsol, which in a charged cell gives a BRMIX warning, as it starts from neutral atoms. Every run is a single point at a structure that r²SCAN relaxed in our DFT code, in a cell that a learned potential had quenched. A defect's structure is a minimum from a search about one site. It needn't be the lowest there, nor its charge the stable one. The cell has one defect for about 100 O, and a uniform background cancels any charge. Its O are matched to the perfect film's by the least movement, which also names any vacant site, and a distance from the defect is from the nearest of that site and its H. r²SCAN and LAK are meta-GGAs, and HSE06 is a screened hybrid. A quadrupole coupling, as NMR sees it, is C_Q = eQV_zz/h, where V_zz is the largest principal value in size of the electric field gradient at the nucleus, with the atoms at rest and no spin. η is that tensor's asymmetry, from 0 to 1, and near 1 the sign of C_Q means little. Q is 2.85783 for ²H, −25.58 for ¹⁷O, 772 for ¹¹⁵In, 107 for ⁷¹Ga and 122 for ⁶⁷Zn, in mb (Pyykkö, Mol. Phys. 116, 1328, 2018), the last good to 8%. The cores are frozen, so their polarisation is left out. The atoms described are any H, any hydroxyl's O, the nearest metal to any H on metal and, where electrons are trapped, the nearby metal or pair of metals whose spheres gain most s electrons in r²SCAN. Beside an H, those must also match the metals that hold the electrons in our DFT code. If that leaves no O or no metal, the most changed one is added, which is that within 4 Å whose 1s level the defect moves most, up or down. In, Ga and Zn count as bonded to O within 2.65, 2.35 and 2.5 Å, and to H within 2.45, 2.2 and 2.25, and H to O within 1.3. Against PySCF's r²SCAN with all electrons in 11 small molecules, the gradients at In, Ga and Zn were on average 10 to 12% too small with the usual potentials, and 2 to 4% with semicore ones, which free the next s and p shells. With either they were about 4% too small at O, and 3% too large at H. In four cells of amorphous InGaZnO₄, semicore potentials raised In's by 10%, Ga's by 9% and Zn's by 4%. No value here is corrected for that. In five defects' cells with the usual potentials, a cutoff of 600 eV or four k-points moved an element's in r²SCAN by under 1% on average. No larger cell was tried, and no second code has repeated a film. Against seven measured couplings of Zn, Ga and O in crystalline oxides and hydroxides, r²SCAN's median miss was 20%, which misses our bar of 15%, LAK's 20% and HSE06's 18%. r²SCAN's were 20 to 26% too small at three Ga, 43% at the one Zn, and up to 17% too large at three O. With semicore potentials, which we tried afterwards, its median miss was 18%. We found none at In or H, or in a film. Sites with no such form, which can be most of them, give no value. Two sites that lead to one form count once, and a quantity is over those that have it in all its methods. The methods share their atoms, so they can agree on a difference that is only the sample's scatter."], "members": [{"member": "In:Ga:Zn = 0:2:1, cooled at 10 K/ps", "note": "Over 20 values, with a standard error of about 1.9. In 20, the form is of a sort that in HSE06 is almost never as stable as charge +1, except in Ga-rich films with no In. In 5, the form lies over another that a wider search found at its site. In 1, the form is shallow in r²SCAN, and may ionise in a larger cell. In 3, the form leaves a lasting rearrangement of the film.", "r²SCAN": 20.3, "LAK": 20.4, "HSE06": 20.9}, {"member": "In:Ga:Zn = 1:2:1, cooled at 10 K/ps", "note": "Over 15 values, with a standard error of about 1.9. In 15, the form is of a sort that in HSE06 is almost never as stable as charge +1, except in Ga-rich films with no In. In 6, the form leaves a lasting rearrangement of the film. In 7, the form lies over another that a wider search found at its site. In 5, the form is shallow in r²SCAN, and may ionise in a larger cell. In 1, the form relaxes to another structure in HSE06.", "r²SCAN": 19.6, "LAK": 19.6, "HSE06": 20.1}, {"member": "In:Ga:Zn = 3:2:1, cooled at 10 K/ps", "note": "Over 15 values, with a standard error of about 2.0. In 11, the form is shallow in r²SCAN, and may ionise in a larger cell. In 7, the form lies over another that a wider search found at its site. In 15, the form is of a sort that in HSE06 is almost never as stable as charge +1, except in Ga-rich films with no In. In 4, the form leaves a lasting rearrangement of the film.", "r²SCAN": 21.6, "LAK": 21.7, "HSE06": 22.3}], "agreement": {"margin": 2.8, "all methods": {"on_each_member's_sign": {"agree": 3, "disagree": 0}, "on_each_pair's_order": {"agree": 0, "disagree": 0, "too_close_to_tell": 3}}, "LAK against r²SCAN": {"on_each_member's_sign": {"agree": 3, "disagree": 0}, "on_each_pair's_order": {"agree": 0, "disagree": 0, "too_close_to_tell": 3}, "mean_difference": 0.0667, "mean_absolute_difference_as_percent_of_the_mean_size": 0.3, "mean_absolute_difference_in_changes_between_members_as_percent_of_their_mean_size": null}, "HSE06 against r²SCAN": {"on_each_member's_sign": {"agree": 3, "disagree": 0}, "on_each_pair's_order": {"agree": 0, "disagree": 0, "too_close_to_tell": 3}, "mean_difference": 0.6, "mean_absolute_difference_as_percent_of_the_mean_size": 2.9, "mean_absolute_difference_in_changes_between_members_as_percent_of_their_mean_size": null}}}, {"quantity": "the mean over a film of the size of ¹¹⁵In's C_Q at a metal with a share of the trapped electrons at charge −1 (with two electrons trapped on metals), in MHz", "methods_and_checks": ["Plane-wave PAW DFT in VASP 6.6.1, with the potentials In_d, Ga_d_GW, Zn, O and H, at 450 eV, in a periodic amorphous cell of about 72 metal atoms, made self-consistent at the one k-point (¼, ¼, ¼). Each run begins with a rough one in PBEsol, which in a charged cell gives a BRMIX warning, as it starts from neutral atoms. Every run is a single point at a structure that r²SCAN relaxed in our DFT code, in a cell that a learned potential had quenched. A defect's structure is a minimum from a search about one site. It needn't be the lowest there, nor its charge the stable one. The cell has one defect for about 100 O, and a uniform background cancels any charge. Its O are matched to the perfect film's by the least movement, which also names any vacant site, and a distance from the defect is from the nearest of that site and its H. r²SCAN and LAK are meta-GGAs, and HSE06 is a screened hybrid. A quadrupole coupling, as NMR sees it, is C_Q = eQV_zz/h, where V_zz is the largest principal value in size of the electric field gradient at the nucleus, with the atoms at rest and no spin. η is that tensor's asymmetry, from 0 to 1, and near 1 the sign of C_Q means little. Q is 2.85783 for ²H, −25.58 for ¹⁷O, 772 for ¹¹⁵In, 107 for ⁷¹Ga and 122 for ⁶⁷Zn, in mb (Pyykkö, Mol. Phys. 116, 1328, 2018), the last good to 8%. The cores are frozen, so their polarisation is left out. The atoms described are any H, any hydroxyl's O, the nearest metal to any H on metal and, where electrons are trapped, the nearby metal or pair of metals whose spheres gain most s electrons in r²SCAN. Beside an H, those must also match the metals that hold the electrons in our DFT code. If that leaves no O or no metal, the most changed one is added, which is that within 4 Å whose 1s level the defect moves most, up or down. In, Ga and Zn count as bonded to O within 2.65, 2.35 and 2.5 Å, and to H within 2.45, 2.2 and 2.25, and H to O within 1.3. Against PySCF's r²SCAN with all electrons in 11 small molecules, the gradients at In, Ga and Zn were on average 10 to 12% too small with the usual potentials, and 2 to 4% with semicore ones, which free the next s and p shells. With either they were about 4% too small at O, and 3% too large at H. In four cells of amorphous InGaZnO₄, semicore potentials raised In's by 10%, Ga's by 9% and Zn's by 4%. No value here is corrected for that. In five defects' cells with the usual potentials, a cutoff of 600 eV or four k-points moved an element's in r²SCAN by under 1% on average. No larger cell was tried, and no second code has repeated a film. Against seven measured couplings of Zn, Ga and O in crystalline oxides and hydroxides, r²SCAN's median miss was 20%, which misses our bar of 15%, LAK's 20% and HSE06's 18%. r²SCAN's were 20 to 26% too small at three Ga, 43% at the one Zn, and up to 17% too large at three O. With semicore potentials, which we tried afterwards, its median miss was 18%. We found none at In or H, or in a film. Sites with no such form, which can be most of them, give no value. Two sites that lead to one form count once, and a quantity is over those that have it in all its methods. The methods share their atoms, so they can agree on a difference that is only the sample's scatter."], "members": [{"member": "In:Ga:Zn = 1:2:1, cooled at 10 K/ps", "note": "Over 22 values, with a standard error of about 18. In 22, the form is of a sort that in HSE06 is almost never as stable as charge +1, except in Ga-rich films with no In. In 6, the form leaves a lasting rearrangement of the film. In 12, the form lies over another that a wider search found at its site. In 6, the form is shallow in r²SCAN, and may ionise in a larger cell. In 1, the form relaxes to another structure in HSE06.", "r²SCAN": 311.0, "LAK": 320.0, "HSE06": 330.0}, {"member": "In:Ga:Zn = 3:2:1, cooled at 10 K/ps", "note": "Over 39 values, with a standard error of about 13. In 28, the form is shallow in r²SCAN, and may ionise in a larger cell. In 18, the form lies over another that a wider search found at its site. In 39, the form is of a sort that in HSE06 is almost never as stable as charge +1, except in Ga-rich films with no In. In 10, the form leaves a lasting rearrangement of the film.", "r²SCAN": 249.0, "LAK": 257.0, "HSE06": 265.0}], "agreement": {"margin": 26.0, "all methods": {"on_each_member's_sign": {"agree": 2, "disagree": 0}, "on_each_pair's_order": {"agree": 1, "disagree": 0}}, "LAK against r²SCAN": {"on_each_member's_sign": {"agree": 2, "disagree": 0}, "on_each_pair's_order": {"agree": 1, "disagree": 0}, "mean_difference": 8.5, "mean_absolute_difference_as_percent_of_the_mean_size": 3.0, "mean_absolute_difference_in_changes_between_members_as_percent_of_their_mean_size": 1.6}, "HSE06 against r²SCAN": {"on_each_member's_sign": {"agree": 2, "disagree": 0}, "on_each_pair's_order": {"agree": 1, "disagree": 0}, "mean_difference": 17.5, "mean_absolute_difference_as_percent_of_the_mean_size": 6.2, "mean_absolute_difference_in_changes_between_members_as_percent_of_their_mean_size": 4.8}}}, {"quantity": "the mean over a film of the size of ¹¹⁵In's C_Q at the nearest metal to an H on metal at charge −1 (with two electrons trapped on metals), in MHz", "methods_and_checks": ["Plane-wave PAW DFT in VASP 6.6.1, with the potentials In_d, Ga_d_GW, Zn, O and H, at 450 eV, in a periodic amorphous cell of about 72 metal atoms, made self-consistent at the one k-point (¼, ¼, ¼). Each run begins with a rough one in PBEsol, which in a charged cell gives a BRMIX warning, as it starts from neutral atoms. Every run is a single point at a structure that r²SCAN relaxed in our DFT code, in a cell that a learned potential had quenched. A defect's structure is a minimum from a search about one site. It needn't be the lowest there, nor its charge the stable one. The cell has one defect for about 100 O, and a uniform background cancels any charge. Its O are matched to the perfect film's by the least movement, which also names any vacant site, and a distance from the defect is from the nearest of that site and its H. r²SCAN and LAK are meta-GGAs, and HSE06 is a screened hybrid. A quadrupole coupling, as NMR sees it, is C_Q = eQV_zz/h, where V_zz is the largest principal value in size of the electric field gradient at the nucleus, with the atoms at rest and no spin. η is that tensor's asymmetry, from 0 to 1, and near 1 the sign of C_Q means little. Q is 2.85783 for ²H, −25.58 for ¹⁷O, 772 for ¹¹⁵In, 107 for ⁷¹Ga and 122 for ⁶⁷Zn, in mb (Pyykkö, Mol. Phys. 116, 1328, 2018), the last good to 8%. The cores are frozen, so their polarisation is left out. The atoms described are any H, any hydroxyl's O, the nearest metal to any H on metal and, where electrons are trapped, the nearby metal or pair of metals whose spheres gain most s electrons in r²SCAN. Beside an H, those must also match the metals that hold the electrons in our DFT code. If that leaves no O or no metal, the most changed one is added, which is that within 4 Å whose 1s level the defect moves most, up or down. In, Ga and Zn count as bonded to O within 2.65, 2.35 and 2.5 Å, and to H within 2.45, 2.2 and 2.25, and H to O within 1.3. Against PySCF's r²SCAN with all electrons in 11 small molecules, the gradients at In, Ga and Zn were on average 10 to 12% too small with the usual potentials, and 2 to 4% with semicore ones, which free the next s and p shells. With either they were about 4% too small at O, and 3% too large at H. In four cells of amorphous InGaZnO₄, semicore potentials raised In's by 10%, Ga's by 9% and Zn's by 4%. No value here is corrected for that. In five defects' cells with the usual potentials, a cutoff of 600 eV or four k-points moved an element's in r²SCAN by under 1% on average. No larger cell was tried, and no second code has repeated a film. Against seven measured couplings of Zn, Ga and O in crystalline oxides and hydroxides, r²SCAN's median miss was 20%, which misses our bar of 15%, LAK's 20% and HSE06's 18%. r²SCAN's were 20 to 26% too small at three Ga, 43% at the one Zn, and up to 17% too large at three O. With semicore potentials, which we tried afterwards, its median miss was 18%. We found none at In or H, or in a film. Sites with no such form, which can be most of them, give no value. Two sites that lead to one form count once, and a quantity is over those that have it in all its methods. The methods share their atoms, so they can agree on a difference that is only the sample's scatter."], "members": [{"member": "In:Ga:Zn = 1:2:1, cooled at 10 K/ps", "note": "Over 4 values, with a standard error of about 48. In 2, the form lies over another that a wider search found at its site. In 4, the form is of a sort that in HSE06 is almost never as stable as charge +1, except in Ga-rich films with no In. In 1, the form is shallow in r²SCAN, and may ionise in a larger cell.", "r²SCAN": 317.0, "LAK": 316.0, "HSE06": 333.0}, {"member": "In:Ga:Zn = 3:2:1, cooled at 10 K/ps", "note": "Over 12 values, with a standard error of about 45. In 8, the form is shallow in r²SCAN, and may ionise in a larger cell. In 5, the form lies over another that a wider search found at its site. In 12, the form is of a sort that in HSE06 is almost never as stable as charge +1, except in Ga-rich films with no In. In 4, the form leaves a lasting rearrangement of the film.", "r²SCAN": 269.0, "LAK": 265.0, "HSE06": 281.0}], "agreement": {"margin": 68.0, "all methods": {"on_each_member's_sign": {"agree": 2, "disagree": 0}, "on_each_pair's_order": {"agree": 0, "disagree": 0, "too_close_to_tell": 1}}, "LAK against r²SCAN": {"on_each_member's_sign": {"agree": 2, "disagree": 0}, "on_each_pair's_order": {"agree": 0, "disagree": 0, "too_close_to_tell": 1}, "mean_difference": -2.5, "mean_absolute_difference_as_percent_of_the_mean_size": 0.9, "mean_absolute_difference_in_changes_between_members_as_percent_of_their_mean_size": null}, "HSE06 against r²SCAN": {"on_each_member's_sign": {"agree": 2, "disagree": 0}, "on_each_pair's_order": {"agree": 0, "disagree": 0, "too_close_to_tell": 1}, "mean_difference": 14.0, "mean_absolute_difference_as_percent_of_the_mean_size": 4.8, "mean_absolute_difference_in_changes_between_members_as_percent_of_their_mean_size": null}}}, {"quantity": "the mean over a film of the size of ⁶⁷Zn's C_Q at the nearest metal to an H on metal at charge −1 (with two electrons trapped on metals), in MHz", "methods_and_checks": ["Plane-wave PAW DFT in VASP 6.6.1, with the potentials In_d, Ga_d_GW, Zn, O and H, at 450 eV, in a periodic amorphous cell of about 72 metal atoms, made self-consistent at the one k-point (¼, ¼, ¼). Each run begins with a rough one in PBEsol, which in a charged cell gives a BRMIX warning, as it starts from neutral atoms. Every run is a single point at a structure that r²SCAN relaxed in our DFT code, in a cell that a learned potential had quenched. A defect's structure is a minimum from a search about one site. It needn't be the lowest there, nor its charge the stable one. The cell has one defect for about 100 O, and a uniform background cancels any charge. Its O are matched to the perfect film's by the least movement, which also names any vacant site, and a distance from the defect is from the nearest of that site and its H. r²SCAN and LAK are meta-GGAs, and HSE06 is a screened hybrid. A quadrupole coupling, as NMR sees it, is C_Q = eQV_zz/h, where V_zz is the largest principal value in size of the electric field gradient at the nucleus, with the atoms at rest and no spin. η is that tensor's asymmetry, from 0 to 1, and near 1 the sign of C_Q means little. Q is 2.85783 for ²H, −25.58 for ¹⁷O, 772 for ¹¹⁵In, 107 for ⁷¹Ga and 122 for ⁶⁷Zn, in mb (Pyykkö, Mol. Phys. 116, 1328, 2018), the last good to 8%. The cores are frozen, so their polarisation is left out. The atoms described are any H, any hydroxyl's O, the nearest metal to any H on metal and, where electrons are trapped, the nearby metal or pair of metals whose spheres gain most s electrons in r²SCAN. Beside an H, those must also match the metals that hold the electrons in our DFT code. If that leaves no O or no metal, the most changed one is added, which is that within 4 Å whose 1s level the defect moves most, up or down. In, Ga and Zn count as bonded to O within 2.65, 2.35 and 2.5 Å, and to H within 2.45, 2.2 and 2.25, and H to O within 1.3. Against PySCF's r²SCAN with all electrons in 11 small molecules, the gradients at In, Ga and Zn were on average 10 to 12% too small with the usual potentials, and 2 to 4% with semicore ones, which free the next s and p shells. With either they were about 4% too small at O, and 3% too large at H. In four cells of amorphous InGaZnO₄, semicore potentials raised In's by 10%, Ga's by 9% and Zn's by 4%. No value here is corrected for that. In five defects' cells with the usual potentials, a cutoff of 600 eV or four k-points moved an element's in r²SCAN by under 1% on average. No larger cell was tried, and no second code has repeated a film. Against seven measured couplings of Zn, Ga and O in crystalline oxides and hydroxides, r²SCAN's median miss was 20%, which misses our bar of 15%, LAK's 20% and HSE06's 18%. r²SCAN's were 20 to 26% too small at three Ga, 43% at the one Zn, and up to 17% too large at three O. With semicore potentials, which we tried afterwards, its median miss was 18%. We found none at In or H, or in a film. Sites with no such form, which can be most of them, give no value. Two sites that lead to one form count once, and a quantity is over those that have it in all its methods. The methods share their atoms, so they can agree on a difference that is only the sample's scatter."], "members": [{"member": "In:Ga:Zn = 1:2:1, cooled at 10 K/ps", "note": "Over 9 values, with a standard error of about 2.1. In 4, the form lies over another that a wider search found at its site. In 9, the form is of a sort that in HSE06 is almost never as stable as charge +1, except in Ga-rich films with no In. In 1, the form leaves a lasting rearrangement of the film. In 3, the form is shallow in r²SCAN, and may ionise in a larger cell.", "r²SCAN": 17.9, "LAK": 18.3, "HSE06": 18.6}, {"member": "In:Ga:Zn = 3:2:1, cooled at 10 K/ps", "note": "Over 4 values, with a standard error of about 4.7. In 4, the form is of a sort that in HSE06 is almost never as stable as charge +1, except in Ga-rich films with no In. In 3, the form is shallow in r²SCAN, and may ionise in a larger cell. In 2, the form lies over another that a wider search found at its site. In 1, the form leaves a lasting rearrangement of the film.", "r²SCAN": 16.9, "LAK": 17.3, "HSE06": 17.3}], "agreement": {"margin": 6.7, "all methods": {"on_each_member's_sign": {"agree": 2, "disagree": 0}, "on_each_pair's_order": {"agree": 0, "disagree": 0, "too_close_to_tell": 1}}, "LAK against r²SCAN": {"on_each_member's_sign": {"agree": 2, "disagree": 0}, "on_each_pair's_order": {"agree": 0, "disagree": 0, "too_close_to_tell": 1}, "mean_difference": 0.4, "mean_absolute_difference_as_percent_of_the_mean_size": 2.3, "mean_absolute_difference_in_changes_between_members_as_percent_of_their_mean_size": null}, "HSE06 against r²SCAN": {"on_each_member's_sign": {"agree": 2, "disagree": 0}, "on_each_pair's_order": {"agree": 0, "disagree": 0, "too_close_to_tell": 1}, "mean_difference": 0.55, "mean_absolute_difference_as_percent_of_the_mean_size": 3.2, "mean_absolute_difference_in_changes_between_members_as_percent_of_their_mean_size": null}}}]}